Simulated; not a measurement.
{"formula": "RbScSnCl6", "space_group": "P312", "property": "relaxed structure and formation energy", "method": {"name": "r²SCAN+rVV10", "program": "dft"}, "notes": ["A learned potential took the relaxation's first steps, and DFT finished it. No distortion of lower symmetry was looked for, except any that an order of spins or orbitals brings, so the crystal may be unstable against one.", "The values with spin–orbit coupling rest on a further run, with no atom moved. All the others leave it out.", "The hull is built from a list of measured and predicted phases of these elements, in the same method. Most of those were relaxed by a learned potential and then loosely by DFT, which in a few left the potential's cell as it was.", "In our tests the cohesive energies of 22 transition metals missed by 0.4 eV per atom on average, and a compound carries its elements' errors in proportion.", "Our list of phases has no other structure of this formula, so none was compared.", "The gap of a halide in r²SCAN+rVV10 is typically 25 to 35% too narrow, by our tests."], "values": {"formation_energy_eV_per_atom": -2.028, "energy_above_hull_meV_per_atom": 44, "cohesive_energy_eV_per_atom": 3.85, "band_gap_eV": 3.25, "gap_is_direct": false, "least_direct_gap_eV": 3.28, "density_g_per_cm3": 2.68, "volume_Å3_per_atom": 31.83, "magnetic_order": "none", "formation_energy_with_spin_orbit_eV_per_atom": -2.024, "band_gap_with_spin_orbit_eV": 3.22, "least_direct_gap_with_spin_orbit_eV": 3.25, "dimensions_of_bonding": 3, "is_polar": false, "nearest_neighbours_Å": {"Sc–Cl": 2.5, "Sn–Cl": 2.82, "Rb–Cl": 3.23}, "neighbours": {"Rb": "6 Cl at 3.23 Å [RbCl₆ octahedron, angles 86 to 96°]", "Sc": "6 Cl at 2.50 Å [ScCl₆ octahedron, angles 87 to 95°]", "Sn": "6 Cl at 2.82 Å [SnCl₆ octahedron, angles 75 to 96°]", "Cl": "1 Sc at 2.50 Å, 1 Sn at 2.82 Å (Sc–Cl–Sn 99°) and 1 Rb at 3.23 Å"}, "lowest_mixture_of_other_formulas": [{"formula": "Rb3Sc2Cl9", "space_group": "R-3c", "share_of_atoms": 0.518, "formation_energy_eV_per_atom": -2.495, "structure_is_by_analogy": true}, {"formula": "SnCl2", "space_group": "Pnma", "share_of_atoms": 0.333, "formation_energy_eV_per_atom": -1.218, "structure_is_from": "the Materials Project"}, {"formula": "ScCl3", "space_group": "R-3", "share_of_atoms": 0.148, "formation_energy_eV_per_atom": -2.51, "structure_is_from": "the Materials Project"}], "energy_above_that_mixture_meV_per_atom": 44}, "structure": {"cell": {"a": 7.024, "c": 6.703}, "sites": [["Rb", "1a", 0, 0, 0], ["Sc", "1d", "1/3", "2/3", 0.5], ["Sn", "1f", "2/3", "1/3", 0.5], ["Cl", "6l", 0.0348, 0.3887, 0.2827]], "relaxed_in": "r²SCAN+rVV10", "before_relaxation": {"source": "a calculated one from the Alexandria database", "space_group": "P312", "cell": {"a": 7.097, "c": 7.095}, "sites": [["Rb", "1a", 0, 0, 0], ["Sc", "1d", "1/3", "2/3", 0.5], ["Sn", "1f", "2/3", "1/3", 0.5], ["Cl", "6l", 0.0356, 0.3888, 0.2935]]}}, "notes_on_the_results": {"notes": ["Through its 6 Cl, Sc shares edges with 3 Sn. Through its 6 Cl, Sn shares edges with 3 Sc. That count leaves out Rb.", "The formation energy is relative to bcc Rb, hcp Sc (ferromagnetic in r²SCAN+rVV10, unlike the real metal; the moments lower that metal by about 40 meV per Sc atom), grey Sn and Cl₂ molecules.", "No moments survive from a start with parallel spins.", "The band gap is indirect, from a point near k = (0.67, −0.33, 0.28) to a point near k = (0.33, −0.17, 0.11). The least direct gap lies at a point near k = (0.67, −0.33, 0.17). Here k is in the reciprocal axes of the conventional cell."], "on_the_method": {"known_error": "On compounds with a large volume per atom in our tests, it missed measured formation enthalpies by 0.06 eV per atom and volumes by 1.7% on average. Its competing phases and elements may have used any of our builds. Put on one zero, their energies agreed within 0.13 meV per atom in nine of ten, but about one magnetic run in fifty ended in another state."}}, "run_times": {"relaxation_and_ground_state": ["The learned potential PET-MAD, first guess at the structure, which DFT may not use (9 atoms): 20 s on 4 vCPUs (AMD EPYC).", "r²SCAN+rVV10 single point, 3 runs (9 atoms): from 10 s (3×3×3 k-mesh) to 25 s (4×4×4 k-mesh, spin-polarised) on 4 vCPUs (Intel Xeon), summing to 53 s.", "r²SCAN+rVV10 relaxation (9 atoms, 4×4×4 k-mesh, 7 steps): 34 s on 4 vCPUs (Intel Xeon).", "r²SCAN+rVV10 single point with band energies, 2 runs (9 atoms, 4×4×4 k-mesh, bands at 36 k-points): 23 to 24 s each on 4 vCPUs (Intel Xeon).", "r²SCAN+rVV10+SOC single point with band energies (9 atoms, 3×3×3 k-mesh, bands at 13 k-points): 6 s on 16 vCPUs (AMD EPYC).", "Together these used 12 vCPU-minutes."]}}